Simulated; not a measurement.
{"material": "amorphous SiO₂/largely crystalline HfO₂ with an oxide layer of 75% Nb and 25% Sr", "family": "dipole layers between amorphous silica and largely crystalline hafnia", "design": {"dopant": "Sr", "codopant": "Nb", "share": 75}, "added_cations_1e14_per_cm2": {"Nb": 5.44, "Sr": 1.81}, "method": "Learned potentials made this structure. NEP89 quenched the two films, and PET-MAD relaxed them, and then, with every mass set to 25 u, melted the middle of the stack at 5000 K, held it at 3200 K for 4.5 ps, cooled it to 1400 K in 9 ps and then to 100 K, and relaxed it. r²SCAN at 500 eV (PAW, Γ point, dipole correction) then relaxed it for up to 12 steps, towards 0.12 eV/Å. Atoms tagged 0 stayed where the potentials put them, and those tagged 2 moved as one body. The undoped stacks' and crystalline oxides' values were calculated beforehand in the DFT code, with the same PAW files. A threshold shift is the vacuum step of a blank, which is the same stack with a layer of HfO₂, less this stack's.", "check_against_measurements": "This method missed its check: for six elements, differences between mean shifts were 0.32 V off, where 0.25 was allowed and predicting no change gives 0.44. That supports a large change's direction, and not its size. The other quantities are unchecked. No measured shift was compared for Nb. Measured with Sr alone, in other stacks: the most negative of five caps of unknown dose (Kirsch et al., Applied Physics Letters, 2008), whose shifts were 0.25 to 0.6 V in size (Sivasubramani et al., VLSI Symposium 2007).", "limits": "There is no silicon channel, gate metal or fixed charge, and the layer was put at the interface by hand. The potentials have no explicit long-range electrostatics. PET-MAD's energies favour large dipoles more than r²SCAN's do, so it probably exaggerates differences between layers. The slab's free faces can set its gap. The melt's height is fixed by an assumed volume for each oxide, which the added thickness mostly repeats.", "note": "This is one small glass. Its step scatters from glass to glass by 0.6 to 1.2 V, depending on the layer, so only the mean of many is a prediction. A state's shares are as the DFT code divides it among the atoms, and another division would give other shares.", "zero_of_the_shifts": "The blank only adds HfO₂ to HfO₂, which should shift nothing, yet its vacuum step lies 0.26 ± 0.05 V from that of the stack with no layer, for an unknown cause. So the zero of these shifts is unsure by about that much, and those from the blank were mostly more negative than the measured ones.", "threshold_shift_of_all_cells_V": {"mean": -0.516, "standard_error": 0.071, "cells": 128, "mean_from_the_stack_with_no_layer": -0.252}, "r2SCAN": {"vacuum_step_hafnia_less_silica_eV": -1.339, "slab_gap_eV": 3.101, "highest_filled_state_shares": {"O": 0.94, "Si": 0.05, "Hf": 0.0, "Sr": 0.01, "Nb": 0.0}, "lowest_empty_state_shares": {"O": 0.31, "Si": 0.0, "Hf": 0.02, "Sr": 0.0, "Nb": 0.67}, "threshold_shift_V": 0.591, "largest_force_left_eV_per_angstrom": 0.112, "dopants": {"Nb": {"effective_coordination_number": 4.17, "oxygen_bond_angstrom": 1.903, "share_of_its_oxygens_on_Si": 0.05, "share_of_its_oxygens_on_Hf": 0.55}, "Sr": {"effective_coordination_number": 5.41, "oxygen_bond_angstrom": 2.587, "share_of_its_oxygens_on_Si": 0.2, "share_of_its_oxygens_on_Hf": 0.4}}, "Si_O_Si_bridges": 47, "oxygens_on_one_Si": 2, "O_O_bonds": 0}, "structure_from_the_learned_potentials": {"cell_angstrom": [10.5, 10.5, 30.0], "elements": "O Si Si O Si Si O O O O O O O O Si Si O Si O O Si O Si O O O O O O O O O Si Si Si Si O Si O O O O O O O O O Si Si Si O O Si O Si Si Si O O Si O Si O O O O O O O O Si O O O O Hf O Hf Hf O O Hf O O Hf O O O O O O O O O Hf O O O O Hf Hf O Hf Hf Hf O O Hf O Hf O O Hf Hf Hf O Hf O Hf Hf O Hf O O O O O O O O O O O O Hf O O Hf O O Hf Hf O O O O Sr O O O Nb Nb O O Nb O Nb O O O Nb Nb Sr O O O O O O", "tags": "0011110101001001111010101000011110000011100111111000010001011110000010012121122121112112222211121212122112222122222112121111111221211112222112121111111111111111111111111", "positions_angstrom": [[3.792, 8.636, 7.876], [7.759, 6.128, 6.143], [9.916, 1.198, 9.664], [6.136, 0.237, 15.302], [0.152, 8.655, 9.19], [1.987, 9.46, 11.328], [2.529, 9.743, 5.947], [4.033, 5.238, 10.068], [0.84, 8.974, 7.75], [9.666, 7.366, 9.203], [9.82, 1.981, 8.278], [0.315, 0.647, 6.258], [1.265, 8.398, 10.333], [5.934, 2.507, 5.852], [5.158, 8.145, 8.617], [5.92, 0.397, 12.043], [7.989, 3.432, 12.049], [3.176, 1.156, 9.322], [4.711, 1.421, 12.397], [5.305, 6.587, 8.235], [0.729, 2.579, 11.968], [7.894, 6.068, 7.754], [4.788, 5.281, 11.504], [7.062, 10.428, 5.807], [6.485, 3.041, 9.9], [6.581, 5.103, 5.694], [7.075, 1.338, 8.004], [5.059, 8.904, 5.569], [7.426, 7.683, 5.734], [4.994, 8.298, 10.203], [3.109, 8.672, 12.181], [6.14, 0.472, 10.437], [7.408, 4.136, 10.7], [0.003, 4.905, 6.282], [1.467, 10.311, 7.031], [2.9, 5.617, 6.076], [6.392, 8.9, 7.874], [5.436, 4.038, 6.16], [4.164, 4.0, 12.309], [4.634, 6.697, 12.288], [8.602, 1.47, 10.547], [0.161, 3.307, 6.128], [8.515, 2.015, 5.956], [6.376, 5.247, 11.226], [0.909, 10.086, 12.347], [0.631, 1.923, 10.481], [3.272, 2.479, 10.308], [8.432, 1.892, 12.099], [6.101, 1.588, 9.252], [7.073, 1.446, 6.386], [10.377, 5.223, 7.88], [4.625, 1.343, 8.584], [3.629, 8.592, 6.24], [8.616, 4.872, 9.897], [6.535, 8.962, 6.235], [9.963, 1.967, 6.658], [4.356, 5.309, 8.499], [2.202, 2.118, 12.647], [9.2, 5.596, 5.56], [3.614, 2.51, 11.905], [2.871, 10.48, 10.402], [4.616, 8.245, 11.782], [9.959, 10.088, 9.549], [1.372, 5.433, 5.608], [4.016, 4.548, 5.489], [2.956, 5.472, 7.701], [5.168, 4.098, 7.775], [2.117, 0.875, 8.105], [0.556, 4.034, 12.469], [3.246, 7.139, 5.668], [9.157, 5.873, 8.733], [7.306, 0.929, 12.755], [4.271, 7.438, 24.511], [4.301, 9.013, 20.872], [0.774, 10.253, 24.466], [6.08, 10.064, 20.418], [4.624, 0.856, 19.872], [0.773, 3.633, 22.976], [4.274, 8.884, 22.989], [0.516, 5.131, 16.281], [6.025, 5.048, 22.495], [2.46, 5.304, 20.29], [7.711, 6.312, 20.022], [6.83, 0.666, 17.598], [4.272, 3.632, 22.979], [2.37, 3.94, 18.83], [6.083, 3.471, 18.962], [6.025, 10.298, 22.505], [0.772, 4.998, 24.451], [7.77, 10.252, 24.466], [7.775, 4.999, 24.452], [2.523, 5.047, 22.496], [7.824, 3.936, 20.848], [7.823, 9.057, 20.968], [2.668, 10.41, 20.399], [7.77, 2.194, 24.507], [9.928, 1.696, 12.788], [7.77, 7.439, 24.51], [9.639, 4.008, 18.812], [6.022, 6.294, 24.081], [7.954, 7.339, 18.257], [4.271, 2.192, 24.51], [0.773, 8.886, 22.992], [0.783, 2.568, 19.13], [7.932, 2.572, 19.326], [2.523, 2.518, 22.694], [9.523, 7.772, 22.7], [7.773, 8.886, 22.99], [9.521, 10.298, 22.51], [5.973, 5.105, 20.271], [6.022, 7.771, 22.699], [2.522, 10.299, 22.507], [9.522, 6.293, 24.082], [9.521, 1.051, 24.091], [2.522, 6.294, 24.081], [0.839, 2.13, 17.134], [9.628, 5.393, 20.336], [0.773, 2.195, 24.506], [9.4, 10.255, 20.37], [6.022, 1.047, 24.088], [1.164, 8.841, 17.003], [0.771, 8.078, 18.912], [3.282, 0.914, 17.525], [8.445, 2.514, 17.386], [0.728, 3.993, 20.838], [4.264, 3.575, 17.162], [9.708, 1.741, 20.072], [9.522, 2.519, 22.696], [4.277, 10.25, 24.463], [4.295, 6.349, 20.49], [4.274, 4.998, 24.452], [2.508, 6.64, 18.536], [0.803, 6.557, 20.488], [2.379, 1.839, 20.115], [4.25, 7.722, 18.971], [9.523, 5.047, 22.494], [6.021, 2.519, 22.695], [7.771, 3.634, 22.977], [2.523, 7.773, 22.699], [4.251, 3.83, 20.738], [4.024, 2.633, 18.983], [2.522, 1.049, 24.089], [0.747, 9.256, 20.825], [0.773, 7.439, 24.51], [7.492, 0.936, 20.303], [4.414, 8.51, 16.915], [1.123, 3.224, 14.826], [9.823, 6.554, 18.438], [6.162, 8.751, 18.841], [0.83, 0.277, 18.885], [9.377, 4.438, 16.755], [1.628, 0.284, 17.12], [8.904, 0.682, 15.058], [7.344, 8.345, 16.538], [5.628, 4.723, 16.722], [5.608, 9.354, 12.465], [10.407, 10.304, 14.049], [7.794, 5.536, 16.953], [4.722, 5.754, 15.622], [9.19, 3.468, 15.254], [7.478, 1.623, 15.925], [5.999, 9.545, 16.76], [2.444, 6.9, 16.062], [9.288, 8.925, 18.827], [10.123, 8.651, 14.393], [1.305, 0.444, 15.147], [5.621, 6.066, 18.32], [6.489, 3.206, 15.664], [2.702, 9.043, 18.992]]}, "structure_after_r2SCAN": {"cell_angstrom": [10.5, 10.5, 30.0], "elements": "O Si Si O Si Si O O O O O O O O Si Si O Si O O Si O Si O O O O O O O O O Si Si Si Si O Si O O O O O O O O O Si Si Si O O Si O Si Si Si O O Si O Si O O O O O O O O Si O O O O Hf O Hf Hf O O Hf O O Hf O O O O O O O O O Hf O O O O Hf Hf O Hf Hf Hf O O Hf O Hf O O Hf Hf Hf O Hf O Hf Hf O Hf O O O O O O O O O O O O Hf O O Hf O O Hf Hf O O O O Sr O O O Nb Nb O O Nb O Nb O O O Nb Nb Sr O O O O O O", "tags": "0011110101001001111010101000011110000011100111111000010001011110000010012121122121112112222211121212122112222122222112121111111221211112222112121111111111111111111111111", "positions_angstrom": [[3.792, 8.636, 7.876], [7.759, 6.128, 6.143], [9.94, 1.192, 9.659], [6.425, 0.355, 15.312], [0.158, 8.651, 9.193], [2.015, 9.449, 11.325], [2.529, 9.743, 5.947], [4.046, 5.24, 10.071], [0.84, 8.974, 7.75], [9.663, 7.367, 9.202], [9.82, 1.981, 8.278], [0.315, 0.647, 6.258], [1.274, 8.401, 10.333], [5.934, 2.507, 5.852], [5.158, 8.145, 8.617], [5.973, 0.4, 12.036], [8.012, 3.421, 12.056], [3.179, 1.152, 9.321], [4.768, 1.434, 12.391], [5.305, 6.587, 8.235], [0.778, 2.569, 11.942], [7.894, 6.068, 7.754], [4.81, 5.282, 11.5], [7.062, 10.428, 5.807], [6.491, 3.036, 9.909], [6.581, 5.103, 5.694], [7.075, 1.338, 8.004], [5.059, 8.904, 5.569], [7.426, 7.683, 5.734], [5.018, 8.302, 10.202], [3.144, 8.665, 12.173], [6.166, 0.466, 10.426], [7.428, 4.122, 10.708], [0.003, 4.905, 6.282], [1.467, 10.311, 7.031], [2.9, 5.617, 6.076], [6.392, 8.9, 7.874], [5.436, 4.038, 6.16], [4.188, 4.001, 12.31], [4.676, 6.7, 12.287], [8.636, 1.484, 10.545], [0.161, 3.307, 6.128], [8.515, 2.015, 5.956], [6.396, 5.237, 11.226], [0.962, 10.092, 12.357], [0.677, 1.89, 10.461], [3.296, 2.474, 10.305], [8.493, 1.888, 12.101], [6.103, 1.589, 9.252], [7.073, 1.446, 6.386], [10.377, 5.223, 7.88], [4.625, 1.343, 8.584], [3.629, 8.592, 6.24], [8.626, 4.862, 9.894], [6.535, 8.962, 6.235], [9.963, 1.967, 6.658], [4.356, 5.309, 8.499], [2.246, 2.096, 12.629], [9.2, 5.596, 5.56], [3.653, 2.505, 11.895], [2.9, 10.466, 10.395], [4.653, 8.248, 11.78], [9.959, 10.083, 9.543], [1.372, 5.433, 5.608], [4.016, 4.548, 5.489], [2.956, 5.472, 7.701], [5.168, 4.098, 7.775], [2.117, 0.875, 8.105], [0.664, 4.051, 12.38], [3.246, 7.139, 5.668], [9.157, 5.873, 8.733], [7.37, 0.907, 12.732], [4.634, 7.675, 24.569], [4.67, 9.227, 20.935], [1.136, 10.489, 24.524], [6.44, 10.23, 20.455], [4.978, 1.026, 19.88], [1.136, 3.87, 23.034], [4.636, 9.121, 23.047], [0.75, 5.249, 16.235], [6.388, 5.284, 22.552], [2.809, 5.511, 20.342], [8.052, 6.521, 20.044], [7.123, 0.764, 17.596], [4.635, 3.869, 23.036], [2.723, 4.134, 18.891], [6.445, 3.654, 19.07], [6.387, 10.534, 22.562], [1.135, 5.235, 24.509], [8.133, 10.489, 24.523], [8.137, 5.236, 24.509], [2.886, 5.283, 22.553], [8.2, 4.179, 20.918], [8.185, 9.266, 21.018], [3.042, 10.612, 20.462], [8.133, 2.431, 24.565], [9.994, 1.732, 12.767], [8.133, 7.676, 24.567], [9.974, 4.195, 18.855], [6.384, 6.531, 24.139], [8.336, 7.545, 18.295], [4.633, 2.429, 24.567], [1.136, 9.123, 23.049], [1.143, 2.779, 19.2], [8.303, 2.797, 19.426], [2.886, 2.755, 22.752], [9.886, 8.008, 22.757], [8.135, 9.122, 23.048], [9.884, 10.535, 22.567], [6.325, 5.318, 20.322], [6.384, 8.008, 22.756], [2.884, 10.536, 22.564], [9.884, 6.53, 24.139], [9.884, 1.288, 24.148], [2.885, 6.531, 24.139], [1.082, 2.375, 17.182], [9.979, 5.606, 20.381], [1.135, 2.431, 24.564], [9.758, 10.479, 20.422], [6.384, 1.284, 24.146], [1.51, 9.09, 17.094], [1.127, 8.284, 19.004], [3.544, 1.122, 17.552], [8.739, 2.628, 17.474], [1.079, 4.211, 20.883], [4.626, 3.738, 17.253], [10.07, 1.965, 20.181], [9.884, 2.756, 22.753], [4.639, 10.487, 24.521], [4.646, 6.557, 20.536], [4.636, 5.235, 24.509], [2.829, 6.821, 18.578], [1.157, 6.772, 20.568], [2.744, 2.039, 20.192], [4.582, 7.904, 18.995], [9.886, 5.283, 22.551], [6.383, 2.756, 22.753], [8.134, 3.87, 23.034], [2.886, 8.009, 22.757], [4.597, 4.043, 20.804], [4.39, 2.829, 19.079], [2.885, 1.286, 24.147], [1.094, 9.473, 20.881], [1.135, 7.675, 24.568], [7.844, 1.107, 20.266], [4.724, 8.663, 16.971], [1.334, 3.362, 14.75], [10.188, 6.751, 18.513], [6.504, 8.9, 18.879], [1.176, 0.52, 18.949], [9.663, 4.501, 16.78], [1.892, 0.533, 17.14], [9.136, 0.698, 15.092], [7.675, 8.454, 16.563], [5.954, 4.898, 16.769], [5.641, 9.361, 12.464], [10.645, 10.348, 14.146], [8.132, 5.642, 17.01], [5.022, 5.9, 15.667], [9.423, 3.49, 15.29], [7.776, 1.762, 15.983], [6.324, 9.671, 16.76], [2.654, 7.091, 16.099], [9.646, 9.137, 18.874], [10.624, 8.706, 14.652], [1.522, 0.662, 15.155], [5.936, 6.209, 18.363], [6.777, 3.319, 15.726], [3.036, 9.205, 19.101]]}, "run_times": ["melt and quench of 2 cells with the learned potential PET-MAD, 64 runs (169 atoms): 2,205 to 4,944 s each on 4 vCPUs (AMD EPYC, Intel Xeon).", "r²SCAN relaxation, 128 runs (169 atoms): 111 to 1,099 s each on 16 vCPUs (AMD EPYC, Intel Xeon).", "HSE06 single point, 4 runs (169 atoms): 455 to 618 s each on 16 vCPUs (AMD EPYC)."]}